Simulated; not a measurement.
{"formula": "Ag2PbIrCl8", "space_group": "P2/m", "property": "magnetic ground state among collinear orders", "method": {"name": "r²SCAN+rVV10", "program": "dft", "known_error": "On oxides and halides that come out as metals without a U in our tests, it told rightly whether a magnet has a net moment or is an antiferromagnet in 25 of 44, and gave moments to 32 of 38 that have no magnetic order. Its competing phases and elements may have used any of our builds. Put on one zero, their energies agreed within 0.13 meV per atom in nine of ten, but about one magnetic run in fifty ended in another state."}, "notes": ["The moments are spins alone, and a site's is that within a sphere whose radius is about 0.4 of its atom's shortest bond.", "A label such as Cl1 counts that element's sites, in the structure's order.", "The values with spin–orbit coupling rest on a further run, with no atom moved and the spins started along c. All the others leave it out.", "Without a U, r²SCAN+rVV10 can turn an insulating oxide or halide with moments into a metal.", "r²SCAN+rVV10 can give a metal moments that are too large, or that the real one lacks, and can choose the wrong order."], "caution": "Some of these results are doubtful; see the notes after them.", "structure": {"cell": {"a": 5.891, "b": 7.994, "c": 6.649, "beta": 112.76}, "sites": [["Ag", "2i", 0, 0.2467, 0], ["Pb", "1c", 0, 0, 0.5], ["Ir", "1f", 0, 0.5, 0.5], ["Cl", "2m", 0.2748, 0, 0.2248], ["Cl", "2n", 0.2141, 0.5, 0.2723], ["Cl", "4o", 0.2646, 0.2959, 0.7231]], "relaxed_in": "r²SCAN+rVV10", "starting_structure": "a calculated one from the Alexandria database"}, "values": {"magnetic_order": "ferromagnetic", "kind_of_order_is_decided_in_this_method": false, "net_moment_μB_per_formula_unit": 0.88, "magnetisation_T": 0.035, "site_moments_μB": {"Ag": 0.1, "Ir": 0.22, "Cl1": 0.06, "Cl2": 0.08}, "spin_polarisation_at_fermi_level_percent": -40, "with_spin_orbit": {"sizes_of_spin_moments_μB": {"Ir": 0.08}, "net_spin_moment_μB_per_formula_unit": 0.33}, "without_it_on_the_same_k_points": {"sizes_of_spin_moments_μB": {"Ir": 0.21}, "net_spin_moment_μB_per_formula_unit": 0.83}, "list_of_orders": [{"order": "parallel spins", "energy_meV_per_magnetic_atom": 0}, {"order": "no moments", "energy_meV_per_magnetic_atom": 15.0}]}, "ground_state": {"method": "r²SCAN+rVV10", "program": "dft", "energy_above_hull_meV_per_atom": 36}, "notes_on_the_results": {"notes": ["By their coarse meshes of k-points, the list's energies can be several meV off.", "The polarisation is averaged over about 0.1 eV, and is negative since it favours the minority spin.", "The magnetic order is undecided, since the lowest states are too close to rank with confidence. One of them has no moments, and the values are for another.", "No state is clearly lower than this one, of those found from 15 collinear starts. The list's distances and energies, per Ir, are from rougher runs with fewer k-points, on the structure relaxed from parallel spins. With the two compared states relaxed and with the full k-points, the best other state lies 3.8 meV per Ir higher. One rougher run, whose opposed spins are slight within the atomic spheres, ended 0.4 meV per Ir above parallel spins, and isn't counted among the other states.", "The ground state's Fermi level lies about 0.3 eV below a gap of about 1.7 eV, with 1 hole between them for every 12 atoms. The majority spin has a gap of 1.93 eV, with the Fermi level within 0.05 eV of its lower edge."]}}